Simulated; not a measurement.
{"formula": "Ca3LaTe4", "space_group": "Cmmm", "property": "Bader charges", "method": {"name": "r²SCAN+rVV10, with Bader's analysis of the density", "program": "our DFT code", "known_error": "In our tests on over 100 crystals, our DFT code's and VASP's mean charges of an element differed by 0.01 e in the median, and by about 0.3 e at most, in perchlorates, where our DFT code's match a calculation with all the electrons."}, "notes": ["A Bader charge is not an oxidation state: in a salt it's usually smaller, and in an alloy it also counts how the atoms share the space.", "Our own script averages the atoms' charges, and gives any maximum of the density on a bond between two like atoms of a non-metal or metalloid to those atoms.", "Electrons between the atoms, as in an electride, count as an atom's unless the density has a maximum there.", "The values leave out spin–orbit coupling."], "values": {"mean_charges_e": {"Ca": 1.45, "La": 1.59, "Te": -1.48}, "mean_basin_volumes_Å3": {"Ca": 14.8, "La": 24.4, "Te": 47.3}}, "structure": {"cell": {"a": 9.032, "b": 12.743, "c": 4.488}, "sites": [["Ca", "2a", 0, 0, 0], ["Ca", "4f", 0.25, 0.25, 0.5], ["La", "2b", 0.5, 0, 0], ["Te", "4h", 0.2432, 0, 0.5], ["Te", "4i", 0, 0.2471, 0]], "relaxed_in": "r²SCAN+rVV10", "starting_structure": "a calculated one from the Alexandria database"}, "ground_state": {"method": "r²SCAN+rVV10", "program": "our DFT code", "energy_above_hull_meV_per_atom": 33, "magnetic_order": "none"}, "run_times": {"this_property": ["Our DFT code, r²SCAN+rVV10 single point with Bader charges (8 atoms, 336 k-points): 31 s on 4 vCPUs (AMD EPYC)."]}}